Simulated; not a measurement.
{"formula": "Mg4CdTe5", "space_group": "P3m1", "property": "second-order optical susceptibility", "method": {"name": "r²SCAN perturbation theory to third order, for the electrons at low frequency with the ions held, on the structure from r²SCAN+rVV10", "program": "The DFT code, with our own scripts for the figures over directions", "known_error": "In our tests on 17 crystals with gaps over 1.5 eV in r²SCAN, a main entry was typically 15% from the one measured with infrared light and at worst 3 times it, in NaNO₂, and small entries were far rougher."}, "notes": ["The response has local fields but no excitons, and keeps r²SCAN's own gap, which is about 2.2 eV on its k-mesh, though a mesh can miss the band edges.", "d is half of χ⁽²⁾, in Voigt's notation with x along a and z along c. Symmetry, and Kleinman's at low frequency, gives the entries that aren't listed, and all change sign in the inverted crystal.", "A powder's d is Kurtz and Perry's root mean square over orientations, which ignores phase matching. The largest d is a size, without its sign.", "The values leave out spin–orbit coupling.", "The remaining notes are on the crystal's structure and ground state.", "The gap in r²SCAN+rVV10 is typically 20 to 30% too narrow, by our tests.", "With spin–orbit coupling a gap in r²SCAN+rVV10 is usually too narrow, so it needn't be nearer the real one than the gap without."], "caution": "The crystal's structure or ground state is in some doubt; see the notes after the results.", "values": {"powder_d_pm_per_V": 9.04, "largest_d_with_pump_and_harmonic_polarised_alike_pm_per_V": 14.6, "light_polarised_for_that_d": "along c", "d_pm_per_V": {"d33": -14.6, "d31": 7.54, "d22": -5.78}, "refractive_indices_for_light_polarised": {"across c": 2.316, "along c": 2.319}, "miller_ratio_pm_per_V": 0.109}, "structure": {"cell": {"a": 4.57, "c": 37.234}, "sites": [["Mg", "1a", 0, 0, 0], ["Mg", "1a", 0, 0, 0.199], ["Mg", "1a", 0, 0, 0.3981], ["Mg", "1a", 0, 0, 0.5997], ["Mg", "1a", 0, 0, 0.8012], ["Mg", "1b", "1/3", "2/3", 0.0995], ["Mg", "1b", "1/3", "2/3", 0.2986], ["Mg", "1b", "1/3", "2/3", 0.9005], ["Cd", "1b", "1/3", "2/3", 0.498], ["Cd", "1b", "1/3", "2/3", 0.6995], ["Te", "1a", 0, 0, 0.124], ["Te", "1a", 0, 0, 0.323], ["Te", "1a", 0, 0, 0.5247], ["Te", "1a", 0, 0, 0.7261], ["Te", "1a", 0, 0, 0.925], ["Te", "1b", "1/3", "2/3", 0.0245], ["Te", "1b", "1/3", "2/3", 0.2235], ["Te", "1b", "1/3", "2/3", 0.4221], ["Te", "1b", "1/3", "2/3", 0.6236], ["Te", "1b", "1/3", "2/3", 0.8254]], "relaxed_in": "r²SCAN+rVV10", "starting_structure": "a calculated one from the Alexandria database"}, "ground_state": {"method": "r²SCAN+rVV10", "program": "dft", "energy_above_hull_meV_per_atom": 1, "magnetic_order": "none"}, "notes_on_the_results": {"notes": ["Miller's ratio is the powder's d over the cube of the mean linear susceptibility. The run bounds its own numerical error at 0.01 pm/V in an entry of d.", "The remaining notes are on the crystal's structure and ground state.", "The ground state's band edges weren't searched for again with spin–orbit coupling, so its gap with that may be too wide."]}, "run_times": {"this_property": ["r²SCAN DFPT Raman tensors and χ⁽²⁾ with their ground state (20 atoms, 25 k-points, 200-point k-mesh for the density and further k-points of its own for the field's response): 25 min on 16 vCPUs (Intel Xeon)."]}}